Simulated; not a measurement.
{"formula": "KTaB2O6", "space_group": "Pmn2_1", "property": "Seebeck coefficient against doping and temperature", "of": {"carriers": "electrons"}, "method": {"name": "Boltzmann equation at a constant relaxation time, on r²SCAN's bands with spin–orbit coupling", "program": "The DFT code and BoltzTraP2 26.3.1", "known_error": "In our only tests with gaps over 1 eV in r²SCAN, on three oxides and TiCoSb, whose gaps reach 2.2 eV, it fell short of all 14 measured coefficients, typically by a third. Our checks add no k-points between the lines that a note describes, so a value can occasionally be off by several times what they show, above all where many bands cross near an edge, as in a supercell."}, "notes": ["Each mass is that of one parabolic band with as many electrons and the same conductivity or Seebeck coefficient.", "The values without an axis are for grains of all orientations side by side.", "While one sign of carrier conducts, the coefficient depends on how the relaxation time changes with energy, and not on its length. The second set of values has scattering in proportion to the density of states, which in doped crystals missed measurements by more, nearly always falling short, and sometimes had the wrong sign.", "Doping only moves the Fermi level in the static crystal's bands, which is crude at 10²¹ per cm³. Phonon drag and polarons are left out, and whether the crystal can be so doped or so heated isn't calculated.", "The remaining notes are on the crystal's structure and ground state.", "In a wide-gap oxide of Ti, V, Nb, Ta, Mo or W, the gap in r²SCAN is typically 0 to 15% below the measured edge of absorption, by our tests."], "values": {"net_doping_per_cm3": [1e+18, 1e+19, 1e+20, 1e+21], "seebeck_coefficient_microvolt_per_K": {"300 K": [-548, -352, -172, -58], "600 K": [-654, -456, -265, -105], "900 K": [-712, -514, -319, -142]}, "seebeck_coefficient_with_scattering_by_density_of_states_microvolt_per_K": {"300 K": [-489, -293, -115, -45], "600 K": [-587, -389, -201, -75], "900 K": [-650, -452, -260, -104]}, "seebeck_coefficient_by_axis_microvolt_per_K": {"a": {"300 K": [-536, -340, -156, -33], "600 K": [-621, -424, -230, -70], "900 K": [-671, -473, -277, -104]}, "b": {"300 K": [-555, -359, -180, -64], "600 K": [-666, -468, -276, -113], "900 K": [-725, -526, -331, -150]}, "c": {"300 K": [-538, -341, -160, -45], "600 K": [-633, -435, -243, -87], "900 K": [-687, -489, -293, -118]}}, "conductivity_over_relaxation_time_1e18_per_ohm_m_s": {"300 K": [0.023, 0.23, 2.2, 19], "600 K": [0.021, 0.21, 2.1, 19], "900 K": [0.02, 0.2, 2.0, 18]}, "conductivity_over_relaxation_time_by_axis_1e18_per_ohm_m_s": {"a": {"300 K": [0.011, 0.11, 1.0, 5.5], "600 K": [0.0086, 0.085, 0.81, 5.2], "900 K": [0.0068, 0.067, 0.65, 4.7]}, "b": {"300 K": [0.043, 0.43, 4.3, 43], "600 K": [0.043, 0.43, 4.3, 43], "900 K": [0.043, 0.43, 4.3, 43]}, "c": {"300 K": [0.014, 0.14, 1.3, 8.3], "600 K": [0.011, 0.11, 1.1, 8.0], "900 K": [0.0094, 0.094, 0.91, 7.4]}}, "fermi_level_above_the_conduction_band_bottom_eV": {"300 K": [-0.1, -0.04, 0.04, 0.2], "600 K": [-0.26, -0.14, -0.01, 0.18], "900 K": [-0.44, -0.26, -0.08, 0.17]}, "conductivity_mass_in_electron_masses": {"300 K": [1.2, 1.2, 1.3, 1.5], "600 K": [1.3, 1.3, 1.4, 1.5], "900 K": [1.4, 1.4, 1.4, 1.5]}, "seebeck_mass_in_electron_masses": {"300 K": [1.5, 1.5, 1.6, 2.0], "600 K": [1.7, 1.7, 1.8, 1.9], "900 K": [1.8, 1.8, 1.8, 1.9]}, "highest_power_factor_over_relaxation_time_1e10_W_per_m_K2_s": {"300 K": 7.5, "600 K": 22, "900 K": 37}, "doping_at_that_power_factor_per_cm3": {"300 K": 4e+20, "600 K": 6e+20, "900 K": 1e+21}, "seebeck_coefficient_at_that_power_factor_microvolt_per_K": {"300 K": -95, "600 K": -133, "900 K": -144}, "with_a_coefficient_of_at_least_100_microvolt_per_K": {"highest_power_factor_over_relaxation_time_1e10_W_per_m_K2_s": {"300 K": 7.5}, "doping_at_that_power_factor_per_cm3": {"300 K": 4e+20}, "seebeck_coefficient_at_that_power_factor_microvolt_per_K": {"300 K": -100}}, "gap_of_these_bands_eV": 4.17}, "structure": {"cell": {"a": 7.429, "b": 3.91, "c": 9.285}, "sites": [["K", "2a", 0, 0.0279, 0], ["Ta", "2a", 0, 0.3125, 0.3923], ["B", "4b", 0.1661, 0.5156, 0.6808], ["O", "2a", 0, 0.5433, 0.7513], ["O", "2a", 0, 0.8414, 0.3929], ["O", "4b", 0.1833, 0.3617, 0.5509], ["O", "4b", 0.191, 0.3407, 0.2478]], "relaxed_in": "r²SCAN", "starting_structure": "a calculated one from the Materials Project"}, "ground_state": {"method": "r²SCAN", "program": "dft", "energy_above_hull_meV_per_atom": 13, "magnetic_order": "none"}, "notes_on_the_results": {"notes": ["The bands have a gap of 4.17 eV, against a gap of 4.25 eV without spin–orbit coupling.", "Within 0.3 eV of their bottom, the conduction bands have minima at Γ (one valley), at the zone-boundary point k = (0.5, 0, 0.5) (one valley, in one spin–orbit branch, 0.13 eV higher) and at the zone-boundary point k = (0.5, 0, 0.5) (one valley, 0.17 eV higher). Here k is in the reciprocal axes of the conventional cell. Valleys with a barrier of under 15 meV between them count as one. Where the coupling parts the spins, a valley that is named for a point may lie beside it. Where two bands cross, the interpolation can make the crossing look like a valley.", "The sums count the calculated bands' states within 1.2 eV of the band edges, with BoltzTraP2's limit on the Fermi function's argument (fd._FD_XMAX) set to 60. For the second set, our script finds the mean squared velocity at each energy in bins of 0.005 meV, on up to eight randomly shifted k-meshes.", "BoltzTraP2 interpolated the bands from 514 k-points that symmetry leaves distinct, and misses further points near the edges by about 1 meV. The crystal's lattice planes lie up to 9.3 Å apart, so each k-point near a band edge was put on a line of 12 across the zone, at right angles to those planes. As a check, the sums were repeated with lines of half as many, and with a Fourier series that is smoother from one line to the next, each time with other random shifts. That changes the given tables of Seebeck coefficients and conductivities by 3% or less, with a coefficient's size taken as at least 86 μV/K and at most 500.", "The highest power factor is sought among the dopings of 10¹⁷ to 10²¹ per cm³ that give the coefficient the carriers' own sign, and leave the Fermi level within 0.5 eV of the gap. At 300 K its coefficient is under 100 μV/K in size, so the carriers' own conduction of heat would leave a poor thermoelectric."]}, "run_times": {"this_property": ["r²SCAN+SOC single point with band energies, 3 runs (20 atoms, 40 k-points): from 22 s (bands at 36 k-points) to 78 s (bands at 168 k-points) on 16 vCPUs (AMD EPYC), summing to 2.4 min.", "r²SCAN+SOC single point with band energies, 2 runs (20 atoms, 40 k-points, bands at 149 k-points): 70 s to 2.4 min each on 16 vCPUs (Intel Xeon).", "BoltzTraP2, band interpolation and Boltzmann transport, 3 runs (20 atoms, 34 bands): from 35 s (514 irreducible k-points) to 41 s (336 irreducible k-points) on 4 vCPUs (AMD EPYC), summing to 1.9 min.", "BoltzTraP2, band interpolation and search for valleys (20 atoms, 34 bands, 222 irreducible k-points): 3 s on 4 vCPUs (AMD EPYC).", "Together these used 1.7 vCPU-hours."]}}